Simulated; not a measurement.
{"formula": "Ti4SiN2", "space_group": "Cmcm", "property": "phonon-limited electrical resistivity", "method": {"name": "Harmonic phonons and their coupling to the electrons by linear response in r²SCAN, without spin–orbit coupling, and then the Boltzmann equation, whose result our own script scales to the converged plasma energy", "program": "dft", "known_error": "In our tests it gave 0.35 to 1.6 times the measured resistivities of 37 compounds, and typically 0.85 times."}, "notes": ["The mesh of phonons stands for a supercell 14 Å wide. The electrons' smearing of 0.4 eV, with which the phonons were calculated, can hide a weak charge-density wave. For the sums over the Fermi surface, the phonons and their coupling were interpolated onto a much denser mesh.", "The resistivity that is given without an axis is the inverse of the conductivity's mean over directions, the mean free path is a mean too, and the plasma energy a root mean square.", "In our tests on 20 superconductors, λ in r²SCAN was typically 1.5 times the value inferred from experiment."], "caution": "Some of these results are doubtful; see the notes after them.", "structure": {"cell": {"a": 3.149, "b": 10.136, "c": 10.596}, "sites": [["Ti", "4a", 0, 0, 0], ["Ti", "4c", 0, 0.4185, 0.25], ["Ti", "8f", 0, 0.2629, 0.6061], ["Si", "4c", 0, 0.1081, 0.25], ["N", "8f", 0, 0.3652, 0.0615]], "relaxed_in": "r²SCAN", "starting_structure": "a calculated one from the Alexandria database"}, "values": {"resistivity_300K_microohm_cm": 48, "resistivity_by_axis_300K_microohm_cm": {"a": 29, "b": 98, "c": 55}, "resistivity_rise_300K_percent_per_K": 0.43, "resistivity_77K_microohm_cm": 3.7, "resistivity_of_8nm_wire_along_best_of_three_axes_300K_microohm_cm": 37, "current_weighted_mean_free_path_300K_nm": 3.8, "drude_lifetime_300K_fs": 11, "electronic_thermal_conductivity_by_wiedemann_franz_300K_W_per_m_K": 15, "plasma_energy_eV": 3.0, "plasma_energy_by_axis_eV": {"a": 3.9, "b": 2.1, "c": 2.9}, "root_mean_square_fermi_speed_1e6_m_per_s": 0.29, "states_of_both_spins_at_fermi_level_per_eV_per_atom": 0.5, "electron_phonon_coupling_lambda": 0.4, "transport_electron_phonon_coupling": 0.42, "phonon_energy_below_which_half_of_the_transport_coupling_lies_meV": 29, "phonon_energy_below_which_half_of_the_resistivity_at_77K_lies_meV": 22}, "ground_state": {"method": "r²SCAN", "program": "dft", "energy_above_hull_meV_per_atom": 49, "magnetic_order": "none"}, "notes_on_the_results": {"notes": ["In μΩ cm, the resistivity is 1207 times the transport coupling, λ_tr, over the square of the plasma energy in eV, times 0.85 for how fully 300 K excites the phonons, and times 1.01 for the rest: the current favours the states that scatter least, and the bands change within kT of the Fermi level. The rise with temperature and the value at 77 K are by Ziman's formula, which at 77 K lay 10 to 80% above the full Boltzmann equation in our tests.", "The wire is a square one along a, the best of three directions at right angles, whose walls scatter every electron diffusely. Wires in other directions may differ: in our two tests on cubic metals, they gave up to 7% more in NiAl, and about twice as much in ReO₃.", "The mean free path isn't scaled to the converged plasma energy, and its convergence with the mesh for the Fermi surface wasn't checked. With an eighth of the points on the mesh for the Fermi surface, the resistivity comes out within 1%, and the wire's differs by under 1%. The full mesh's density of states is within 3% of the converged one. The phonons' own mesh wasn't refined. At q = (0, 0, 0.5), q = (0, 1, 0.5) and q = (0.5, 0.5, 0) in the reciprocal axes of the cell that is given, where a distortion would double the primitive cell, the phonons are merely interpolated, so an instability there could be missed."]}, "run_times": {"this_property": ["r²SCAN single point, 2 runs (14 atoms): 10 s (80 k-points) and 39 s (576 k-points) on 4 vCPUs (Intel Xeon).", "r²SCAN relaxation (14 atoms, 240 k-points, 2 steps): 14 s on 4 vCPUs (Intel Xeon 6975P-C).", "r²SCAN DFPT electron–phonon coupling with its ground state, Boltzmann resistivity and Eliashberg equations (14 atoms, 96 k-points, 12-point q-mesh, 2,592-point fine k- and q-mesh): 3.2 h on 60 vCPUs (AMD EPYC).", "Together these used 191 vCPU-hours."]}}